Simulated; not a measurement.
{"material": "amorphous Zr₅₁Ti₂₈La₂₁ oxide", "family": "optical oxide films and glasses", "design": {"base": "Zr", "second": "Ti", "second_percent": 28, "third": "La", "third_percent": 21, "fourth": null, "fourth_percent": 0}, "nominal_atomic_percent": {"La": 7.25, "O": 65.46, "Ti": 9.67, "Zr": 17.62}, "method": "One cell of this glass, which learned potentials quenched from the melt and DFT then relaxed. One cell's values scatter about the glass's. Springs kept the hot anions from pairing. So fast a quench leaves more disorder than a real glass has, and the composition may really crystallise or unmix. VASP then calculated the cells in r²SCAN+rVV10 at one k-point, without spin. A cell counts as relaxed if no force is over 0.15 eV/Å. A learned potential proposes how the ions follow a strain or a field, and directions in which it slides are pinned. That can leave one cell's modulus a fifth too high. The moduli are Voigt's averages, an upper bound. Neighbours are counted within 1.32 times the cation's usual distance to its three nearest anions, and their means are over the cations. The mean bond length averages each kind of bond's median. The formation energy is from the elements' crystals and molecules, whose runs had their own cutoff and k-meshes, with no correction. The electrons' responses are plain r²SCAN's. The spectrum is of independent electrons on a finer mesh, with the empty bands raised by HSE06's shift. Tauc's line is fitted where α is 30,000 to 200,000 per cm, and no gap is given where it ends well below the cells' lowest transitions. The index is at 633 nm, from ε∞ in a finite field, with that spectrum's dispersion.", "check_against_measurements": {"summary": "Against measurements on dense films and bulk glasses of oxides and oxynitrides, this method's mean error, and its root-mean-square error in a change, were: density 1% low and 5% (45 cases); Young's modulus 18% low and 21% (29 cases); index 1% high and 3% (34 cases); dielectric constant κ 3% low and 37% (76 cases); Tauc gap 13% low and 23% (31 cases, and 1 with no value). Over amorphous materials of all sorts, they were 1% high and 2% for 50 bond lengths, and 1% high and 13% for 53 coordination numbers. No formation energy or thermal conductivity was compared.", "properties": {"density": {"bar": "met", "least_change_taken_as_resolved": "12%"}, "Young's modulus": {"bar": "missed, with an error in a change of 21% (23% among films), against a bar of 11% and 64% for predicting no change", "least_change_taken_as_resolved": "26%"}, "refractive index": {"bar": "missed, with an error in a change of 4.1% among films, against a bar of 3.5% and 19% for predicting no change", "least_change_taken_as_resolved": "7%"}, "dielectric constant κ": {"bar": "missed, with an error in a change of 37% (45% among films), against a bar of 15% and 90% for predicting no change", "least_change_taken_as_resolved": "57%"}, "Tauc gap": {"bar": "missed, with an error in a change of 23%, against a bar of 9% and 39% for predicting no change", "least_change_taken_as_resolved": "26%"}, "mean bond length": {"bar": "missed, with an error in a change of 2.7% among films, against a bar of 2% and 22% for predicting no change", "least_change_taken_as_resolved": "4%"}, "mean coordination number": {"bar": "missed, with an error in a change of 13% (15% among films), against a bar of 10% and 69% for predicting no change", "least_change_taken_as_resolved": "17%"}}}, "known_limit": "In the comparison with measurements, five of nine films with much La or Zr had a calculated κ of 1.6 to 1.8 times the measured one, though two of LaLuO₃ had a third too little. So a rise in κ that comes from adding either may not be real.", "atoms_in_the_cell": {"La": 8, "O": 68, "Ti": 10, "Zr": 18}, "density_g_per_cm3": 5.33, "youngs_modulus_gpa": 113.744, "mean_coordination": 6.722, "mean_bond_length_angstrom": 2.191, "formation_energy_ev_per_atom": -3.607, "static_dielectric_constant": 24.724, "refractive_index": 2.201, "tauc_gap_ev": 4.351, "bulk_modulus_gpa": 96.615, "shear_modulus_gpa": 43.621, "electronic_dielectric_constant": 4.653, "hse06_gap_between_levels_at_gamma_ev": 4.192, "failures": [], "structure_from_the_learned_potential": {"cubic_cell_side_angstrom": 11.08, "positions_angstrom": {"La": [[5.577, 2.493, 2.613], [8.595, 2.363, 9.035], [0.308, 3.342, 6.529], [4.235, 1.641, 9.13], [8.177, 9.152, 8.328], [5.458, 8.301, 3.229], [3.287, 6.34, 8.673], [2.293, 1.34, 1.178]], "O": [[9.071, 10.009, 6.292], [10.231, 5.404, 6.681], [0.157, 9.167, 7.475], [9.716, 10.457, 9.857], [1.6, 9.022, 4.264], [2.346, 5.542, 10.878], [0.203, 10.476, 0.88], [7.254, 0.436, 7.528], [7.678, 8.975, 3.512], [6.281, 8.777, 7.106], [4.102, 8.335, 9.953], [7.975, 3.761, 2.772], [10.919, 5.483, 10.551], [5.091, 5.777, 10.162], [7.99, 1.077, 10.894], [8.577, 4.777, 9.078], [8.891, 6.414, 3.132], [3.762, 1.134, 2.97], [10.736, 7.604, 5.446], [2.991, 9.652, 2.336], [3.114, 3.04, 7.306], [4.429, 9.6, 4.925], [3.286, 3.624, 1.908], [3.329, 10.855, 10.881], [6.694, 0.439, 2.313], [6.976, 10.972, 4.994], [5.34, 1.326, 0.203], [8.653, 2.573, 6.561], [9.575, 1.45, 1.963], [9.912, 7.443, 8.881], [8.645, 5.102, 0.673], [5.482, 5.554, 7.231], [6.257, 3.17, 8.991], [1.213, 0.188, 3.217], [1.153, 5.412, 4.825], [1.797, 2.518, 4.778], [1.844, 10.675, 6.131], [6.731, 9.718, 10.119], [6.262, 6.053, 3.514], [9.971, 10.27, 3.588], [7.276, 7.33, 1.318], [10.95, 2.648, 8.544], [10.39, 2.897, 10.975], [5.373, 9.553, 1.063], [1.664, 8.466, 0.593], [5.85, 4.573, 1.351], [2.241, 7.542, 6.696], [0.095, 7.883, 2.568], [0.664, 2.695, 2.384], [4.516, 7.286, 1.273], [4.187, 6.81, 4.813], [10.582, 0.872, 5.71], [4.258, 1.058, 5.6], [7.42, 6.991, 9.635], [3.883, 4.155, 4.577], [1.281, 5.133, 8.207], [7.997, 5.121, 5.334], [1.442, 10.569, 9.283], [10.118, 3.61, 4.345], [4.084, 10.662, 7.913], [10.03, 7.676, 0.338], [1.511, 7.852, 9.077], [2.447, 6.106, 2.511], [0.094, 5.089, 2.242], [6.267, 3.256, 4.879], [8.462, 10.038, 1.314], [2.455, 2.68, 10.272], [8.574, 1.434, 4.246]], "Ti": [[3.53, 9.265, 0.444], [1.093, 9.469, 2.342], [8.009, 10.792, 3.368], [8.136, 3.37, 4.911], [3.447, 2.665, 5.631], [6.491, 11.068, 0.43], [9.188, 6.166, 10.176], [8.431, 0.631, 6.061], [9.49, 0.191, 0.511], [7.331, 5.451, 2.066]], "Zr": [[3.028, 10.888, 4.319], [0.224, 6.97, 7.467], [0.809, 6.546, 0.976], [5.589, 5.24, 5.196], [1.834, 4.159, 3.25], [2.265, 7.135, 4.696], [9.827, 3.603, 1.65], [2.303, 9.636, 7.821], [5.58, 10.428, 6.476], [10.019, 5.804, 4.714], [5.974, 7.902, 10.816], [3.967, 5.4, 1.012], [0.241, 9.205, 10.073], [11.022, 9.831, 5.586], [9.09, 8.172, 2.19], [0.859, 3.809, 9.811], [6.522, 5.098, 8.866], [10.692, 1.378, 3.722]]}}, "structure_relaxed_by_dft": {"cubic_cell_side_angstrom": 11.041, "positions_angstrom": {"La": [[5.59, 2.562, 2.598], [8.5, 2.236, 8.891], [0.356, 3.346, 6.527], [4.174, 1.596, 9.029], [8.208, 9.057, 8.249], [5.475, 8.358, 3.21], [3.231, 6.256, 8.682], [2.42, 1.302, 1.214]], "O": [[9.011, 9.906, 6.167], [10.213, 5.38, 6.582], [0.062, 9.069, 7.452], [9.677, 10.488, 9.783], [1.638, 9.039, 4.224], [2.283, 5.559, 10.877], [0.219, 10.51, 0.846], [7.257, 0.358, 7.515], [7.67, 9.082, 3.442], [6.342, 8.686, 7.009], [4.088, 8.254, 9.897], [8.036, 3.815, 2.789], [10.767, 5.088, 10.89], [5.043, 5.687, 10.162], [7.896, 1.127, 10.842], [8.539, 4.665, 9.049], [8.845, 6.516, 3.121], [3.811, 1.215, 3.107], [10.839, 7.533, 5.342], [2.96, 9.755, 2.282], [3.065, 3.136, 7.246], [4.406, 9.584, 4.909], [3.294, 3.617, 1.886], [3.283, 10.757, 10.774], [6.647, 0.496, 2.258], [6.928, 10.986, 4.95], [5.246, 1.308, 0.17], [8.586, 2.528, 6.51], [9.483, 1.463, 2.043], [9.883, 7.254, 8.863], [8.467, 5.061, 0.652], [5.458, 5.523, 7.239], [6.164, 3.084, 8.914], [1.243, 0.274, 3.199], [1.248, 5.342, 4.884], [1.82, 2.479, 4.744], [1.818, 10.61, 6.146], [6.759, 9.655, 10.064], [6.274, 6.162, 3.569], [10.046, 10.172, 3.493], [7.243, 7.374, 1.329], [10.888, 2.565, 8.504], [10.259, 2.474, 10.938], [5.343, 9.544, 1.024], [1.626, 8.437, 0.609], [5.822, 4.659, 1.468], [2.256, 7.51, 6.705], [0.098, 7.897, 2.56], [0.677, 2.753, 2.266], [4.462, 7.313, 1.282], [4.16, 6.808, 4.819], [10.535, 0.837, 5.668], [4.232, 1.059, 5.752], [7.413, 6.89, 9.647], [3.891, 4.164, 4.508], [1.163, 5.084, 8.297], [8.019, 5.119, 5.288], [1.401, 10.543, 9.188], [10.149, 3.534, 4.372], [4.102, 10.51, 7.914], [10.013, 7.552, 0.322], [1.485, 7.831, 9.071], [2.411, 6.096, 2.532], [11.033, 5.149, 2.473], [6.24, 3.281, 4.864], [8.516, 10.149, 1.277], [2.439, 2.634, 10.229], [8.551, 1.435, 4.22]], "Ti": [[3.482, 9.192, 0.438], [1.053, 9.508, 2.34], [8.056, 10.884, 3.205], [8.112, 3.376, 4.888], [3.479, 2.685, 5.593], [6.462, 0.005, 0.396], [9.109, 6.075, 10.135], [8.379, 0.579, 5.989], [9.552, 0.436, 0.393], [7.342, 5.547, 2.127]], "Zr": [[2.999, 10.893, 4.366], [0.224, 6.913, 7.407], [0.768, 6.499, 1.043], [5.569, 5.286, 5.191], [1.855, 4.14, 3.264], [2.243, 7.125, 4.671], [9.8, 3.631, 1.542], [2.314, 9.541, 7.799], [5.591, 10.357, 6.447], [10.051, 5.756, 4.578], [5.955, 7.896, 10.775], [3.944, 5.408, 1.024], [0.244, 9.212, 10.048], [10.974, 9.77, 5.544], [9.087, 8.282, 2.16], [0.799, 3.674, 9.813], [6.475, 5.013, 8.868], [10.691, 1.456, 3.716]]}}, "run_times": ["melt and quench on the learned potential PET-MAD-S 1.6 (with VASP's single points, to correct its pressure), 6 runs (98 to 104 atoms): 9,499 to 21,138 s each on 4 vCPUs (AMD EPYC).", "r²SCAN+rVV10 relaxation in VASP, 6 runs (98 to 104 atoms): 592 to 2,734 s each on 16 vCPUs (AMD EPYC, Intel Xeon).", "r²SCAN response to a field in VASP, 4 runs (98 to 104 atoms): 2,770 to 6,622 s each on 16 vCPUs (AMD EPYC).", "r²SCAN+rVV10 force constants in VASP, 4 runs (98 to 104 atoms): 723 to 1,391 s each on 16 vCPUs (AMD EPYC, Intel Xeon).", "r²SCAN+rVV10 elastic constants in VASP, 6 runs (98 to 104 atoms): 1,181 to 2,900 s each on 16 vCPUs (AMD EPYC).", "HSE06 levels in VASP, 4 runs (98 to 104 atoms): 234 to 763 s each on 16 vCPUs (AMD EPYC, Intel Xeon).", "r²SCAN optical spectrum in VASP, 4 runs (98 to 104 atoms): 1,167 to 1,685 s each on 16 vCPUs (AMD EPYC)."]}